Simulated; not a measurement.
{"formula": "Zn5Ga", "space_group": "Cmmm", "property": "electric field gradients and quadrupole couplings", "method": {"name": "r²SCAN", "program": "dft", "known_error": "In our tests on 74 crystals, 83 quadrupole couplings of various elements lay typically 10% from the measured ones, and within 25% four times in five, though small ones can be far off."}, "notes": ["The gradients are for atoms at rest. Vzz is the tensor's principal value of largest size. A coupling is the size of eQVzz/h, for the isotope's tabulated quadrupole moment Q (Stone, IAEA, INDC(NDS)-0833, 2021). A site's number counts its element's sites in the structure's order."], "caution": "Some of these results are doubtful; see the notes after them.", "structure": {"cell": {"a": 3.892, "b": 11.722, "c": 3.9}, "sites": [["Zn", "2a", 0, 0, 0], ["Zn", "4i", 0, 0.3314, 0], ["Zn", "4j", 0, 0.1688, 0.5], ["Ga", "2c", 0.5, 0, 0.5]], "relaxed_in": "r²SCAN", "starting_structure": "a calculated one from the Alexandria database"}, "values": {"sites": {"Zn1": {"Vzz_1e21_V_per_m2": null}, "Zn2": {"Vzz_1e21_V_per_m2": 0.07, "asymmetry": 0.86, "isotope": "67Zn", "quadrupole_coupling_size_MHz": 0.199, "highest_NQR_line_MHz": 0.054}, "Zn3": {"Vzz_1e21_V_per_m2": null}, "Ga": {"Vzz_1e21_V_per_m2": 0.72, "asymmetry": 0.01, "Vzz_axis": "along b", "isotope": "69Ga", "quadrupole_coupling_size_MHz": 2.97, "highest_NQR_line_MHz": 1.49}}}, "ground_state": {"method": "r²SCAN", "program": "dft", "energy_above_hull_meV_per_atom": 52, "magnetic_order": "none"}, "notes_on_the_results": {"notes": ["In 10²¹ V/m², Vzz comes out as +0.16 (asymmetry 0.08) at Zn1 and −0.17 (asymmetry 0.62) at Zn3. That isn't given as a value, since it changes much with the k-points.", "At Ga, a coarser mesh of k-points changes the gradient by 16%.", "By Löwdin's projections, Ga's p orbital along the axis of Vzz holds 1.14 electrons, and the two across it 1.11 each on average. These counts move charge from anions to cations, so they compare only between sites with like neighbours, and to about 0.03 electron. In our tests an imbalance of under 0.2 electron followed the gradient poorly.", "At Zn2, a coarser mesh of k-points may change the gradient by up to a quarter, or by 0.04 × 10²¹ V/m² where it is small.", "Where the asymmetry is near 1, Vzz's sign and axis say little."]}, "run_times": {"this_property": ["r²SCAN single point with electric field gradients (6 atoms, 4,500 k-points): 8 s on 16 vCPUs (AMD EPYC).", "r²SCAN single point with electric field gradients (6 atoms, 2,112 k-points): 52 s on 4 vCPUs (Intel Xeon).", "r²SCAN single point (6 atoms, 972 k-points): 27 s on 4 vCPUs (Intel Xeon).", "Together these used 7.4 vCPU-minutes."]}}